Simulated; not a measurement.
{"subject": "A step of wet etching: the Ge–H bond of GeH₂(SiH₃)–H, attacked in water by F⁻ with NH₄⁺, with 3 further water molecules", "context": "The cluster is a free molecule that stands for one site of SiGe, with no lattice to hold it. The etchant is met in ammonium fluoride. Clusters and etchants are crossed systematically, so this needn't be a workable etch, and one step's rate isn't a film's etch rate.", "cluster_smiles": "[SiH3][GeH2:1][H:2]", "etchant_smiles": "[F-:3].[NH4+]", "numbered_atoms": "1 is the centre, 2 leaves it, and 3 or an atom like it attacks. Protons on N, O, S and halogens are free to move, so the names are of the starting forms.", "total_charge": 0, "method": {"search": "A learned potential (OrbMol-v2), with a correction for the solvent that we fitted to DFT, searched at random for the complexes, intermediates and saddles, with protons passing directly or by way of the other molecules. It kept only paths on which the named etchant breaks the named bond, though a water may bind the centre too, and which leave the cluster's other bonds whole. So an attack by another of the molecules, on another bond or on a capping group may be faster. Most of that search ran on a quicker network that we taught to copy the potential, which then refined the lowest. All structures are closed shells, so no path by way of radicals, or of the solid's own electrons and holes, was searched.", "structures_and_vibrations": "B3LYP-D4 in PySCF, in a C-PCM continuum of water with SMD's radii (but at least 2 Å for metals), then converged the lowest candidates, followed each saddle downhill to both its ends by relaxations in short steps, and gave the vibrations, by differences of its forces. Its basis is def2-SVP on H to F, and def2-TZVP on heavier atoms without the main groups' f functions, with diffuse functions on N, chalcogens and halogens. Every structure, vibration and energy here is from DFT or beyond. ", "energies": "Final energies are single points by PySCF, in the def2-TZVPD basis with density fitting, in SMD's continuum of water at 25 °C, with SMD18's radii for Br and I and at least 2 Å for each metal. Elements past Kr have def2's scalar-relativistic core potentials, and there is no other relativity, no spin–orbit coupling and no counterpoise correction. The second continuum is C-PCM, with 1.2 times the van der Waals radii (1.32 Å for H, and at least 2.4 Å for metals) and no surface tensions. The values in a vacuum are on the same structures. There most ions with two or more negative charges don't bind their last electrons, which only the basis holds in. CCSD(T) is a composite estimate of its basis limit in a vacuum, with ωB97M-V's solvation energy added: Hartree–Fock in quadruple zeta, MP2's correlation extrapolated from triple and quadruple zeta (both by PySCF), and Psi4's DLPNO-CCSD(T) less its local MP2 in triple zeta, with its normal cut-offs, but for a tight one on pairs and looser ones on triples. The bases are jun-cc-pV(n+d)Z for H, B to F and Al to Cl, cc-pwCVnZ for the d block, and aug-cc-pwCVnZ less its highest diffuse shell for the heavier p block, with core potentials from Cu on. The d block's outer cores and the heavier p block's d shells are correlated, and other cores are frozen. On 14 small reactions of ours, the local approximation was 0.014 eV (0.6% of their mean size) from canonical CCSD(T) on average, and at most 0.04 eV (3%), and bound every complex a little too weakly.", "charges_and_bond_orders": "Charges, Wiberg's bond orders (both in intrinsic atomic orbitals) and frontier levels are ωB97M-V's in SMD. Atoms are numbered by their lines in that point's own structure, and angles are in degrees.", "free_energies": "A free energy adds to each method's energy the zero-point and thermal terms of a rigid rotor and harmonic oscillator, with Grimme's free-rotor entropy for soft modes, at 1 mol/L. Each state is the lowest arrangement that was found for it, with no symmetry number or entropy of conformers, so values are for one bond. Changes of conformer and of hydrogen bonds, the moves of protons away from an intermediate's centre or within the reactants' and products' complexes, and a metal's uptake of water are all taken to be fast.", "barriers_and_rates": "The barrier is the largest rise in free energy along the path, from the separate reactants, their complex, or any intermediate that is reached before that rise's top. B3LYP-D4, with estimated thermal terms, judges which minima off the path are so reached. But where such a minimum seemed deep enough to raise the barrier, and its way in lay within about 30 kJ/mol of that top, ωB97M-V at 25 °C settles it for all methods. Every method's barrier is along the path that is lowest by ωB97M-V, which needn't be its own lowest. Rates are Eyring's, with no tunnelling or recrossing. The continuum is that of pure water at 25 °C at every temperature, which is a rough stand-in for a hot or concentrated bath, and its own entropy is counted in the energy. Bringing molecules together costs a gas's entropy here, so a barrier from the separate reactants probably grows too fast with temperature, by roughly 15 kJ/mol in 100 K, and these rates give no reliable activation energy."}, "known_errors": "These calculations missed their check against measurements, in every method. On 31 measured rates of molecules in water, ωB97M-V's barriers are 13 kJ/mol (17%) off on average, which is over a hundredfold in rate. It orders 49 of 53 clearly different pairs of molecules' rates rightly, but its differences are about as far off as the measured ones are large. Against 19 etch rates of Si, Ge and their compounds, each taken as one site's barrier, it's 27 kJ/mol (30%) off, and orders only 16 of 21 clear pairs rightly, so it doesn't predict selectivities. Its 22 activation energies are 30 kJ/mol (51%) too low on average. No molecule tested an oxidation, fluoride's attack on Si, or any bond of Si or Ge but Si–O, and nothing tested HfO₂, ZrO₂, a low-k film or any III–V compound but AlN. For bonds of Ge, ωB97M-V rightly makes SiGe slower than Si in TMAH, but with a barrier 40 kJ/mol (46%) too high. That of Ge in H₂O₂ is 57 (83%) too high, which wrongly makes it slower than Si there, though it really etches far faster. In our own tests, three new searches in place of the one, with an earlier and less thorough way of following them up, moved 102 barriers by 4 kJ/mol (6%) on average, 13 of them by over 10, and by at most 26. Converging and vibrating the structures again in a triple-zeta basis on every atom moved 21 smaller cases' barriers by 1.2 kJ/mol (1.4%) on average, and by at most 4. The forces leave out the grid's response. Adding it, on a finer grid, moved 34 structures' free energies by 0.3 kJ/mol on average (0.4% of a typical barrier), and by at most 3.", "separate_reactants": {"about": "The zero of every level is the cluster alone at 1 mol/L, and the etchant together with its waters at 1 mol/L, each in the continuum. That leaves out the coming together of F⁻ and NH₄⁺ from a dilute bath, whose free energy is −6 kJ/mol by ωB97M-V at 1 mol/L, from three waters round each. The etchant's waters are arranged as in a further search, for forms with fewer hydrogen bonds, whose softer vibrations lower the free energy. ", "cluster": {"centre": "Ge2", "centre's_charge": 0.23, "centre's_neighbours": [{"atoms": "Ge2–H6", "group": "H, which leaves", "length_ang": 1.542, "bond_order": 0.97, "charge": -0.09}, {"atoms": "Ge2–Si1", "group": "SiH₃", "length_ang": 2.39, "bond_order": 1.01, "charge": 0.43, "angle_from_the_leaving_atom": 111}, {"atoms": "Ge2–H7", "group": "H", "length_ang": 1.542, "bond_order": 0.97, "charge": -0.09, "angle_from_the_leaving_atom": 108}, {"atoms": "Ge2–H8", "group": "H", "length_ang": 1.542, "bond_order": 0.97, "charge": -0.09, "angle_from_the_leaving_atom": 108}], "highest_filled_eV": -10.049, "lowest_empty_eV": 1.314}, "etchant_with_its_waters": {"molecules": "F⁻ + NH₄⁺ + 3 H₂O", "highest_filled_eV": -11.274, "imaginary_modes_counted_as_real_per_cm": ["50i", "33i", "23i", "15i"]}}, "mechanism": "direct: no adduct of the new group was found to lie on the path", "lowest_path_found": [{"point": "the reactants' complex", "molecules": "GeSiH₆ + F⁻ + NH₄⁺ + 3 H₂O", "free_energy_at_25_C_kJ_per_mol": {"ωB97M-V": 44.9, "PBE0-D3(BJ)": 39.7, "r²SCAN-D4": 43.4, "LC-ωPBE-D3(BJ)": 45.0, "CCSD(T)": 48.7, "ωB97M-V in C-PCM": 52.0}, "energy_without_thermal_terms_by_ωB97M-V_kJ_per_mol": -24.6, "centre": "Ge2", "centre's_charge": 0.22, "centre's_neighbours": [{"atoms": "Ge2–H3", "group": "H, which leaves", "length_ang": 1.542, "bond_order": 0.97, "charge": -0.09}, {"atoms": "Ge2–Si1", "group": "SiH₃", "length_ang": 2.389, "bond_order": 1.01, "charge": 0.43, "angle_from_the_leaving_atom": 111}, {"atoms": "Ge2–H12", "group": "H", "length_ang": 1.543, "bond_order": 0.97, "charge": -0.08, "angle_from_the_leaving_atom": 108}, {"atoms": "Ge2–H13", "group": "H", "length_ang": 1.543, "bond_order": 0.97, "charge": -0.09, "angle_from_the_leaving_atom": 108}]}, {"point": "saddle 1", "what": "Between the two ends of its descents, Ge2–F4 forms, Ge2–H3 breaks and H15 moves from N5 to H3.", "unstable_mode_per_cm": "607i", "that_mode_mostly_changes": ["N5–H15", "H3–H15"], "free_energy_at_25_C_kJ_per_mol": {"ωB97M-V": 156.2, "PBE0-D3(BJ)": 148.7, "r²SCAN-D4": 139.9, "LC-ωPBE-D3(BJ)": 164.8, "CCSD(T)": 170.0, "ωB97M-V in C-PCM": 152.8}, "energy_without_thermal_terms_by_ωB97M-V_kJ_per_mol": 104.6, "centre": "Ge2", "centre's_charge": 0.56, "centre's_neighbours": [{"atoms": "Ge2–H3", "group": "H₂, which leaves", "length_ang": 1.976, "bond_order": 0.28, "charge": -0.22}, {"atoms": "Ge2–Si1", "group": "SiH₃", "length_ang": 2.385, "bond_order": 0.98, "charge": 0.44, "angle_from_the_leaving_atom": 83}, {"atoms": "Ge2–F4", "group": "F", "length_ang": 1.966, "bond_order": 0.38, "charge": -0.62, "hydrogen_bonds_accepted": 2, "angle_from_the_leaving_atom": 178}, {"atoms": "Ge2–H12", "group": "H", "length_ang": 1.534, "bond_order": 0.95, "charge": -0.08, "angle_from_the_leaving_atom": 88}, {"atoms": "Ge2–H13", "group": "H", "length_ang": 1.534, "bond_order": 0.94, "charge": -0.08, "angle_from_the_leaving_atom": 84}], "other_changing_bonds": [{"atoms": "H3–H15", "length_ang": 0.953, "bond_order": 0.52}, {"atoms": "N5–H15", "length_ang": 1.434, "bond_order": 0.33}], "other_imaginary_modes_counted_as_real_per_cm": ["10i"]}, {"point": "the products' complex", "molecules": "GeSiH₆OF⁻ + NH₄⁺ + H₂ + 2 H₂O", "free_energy_at_25_C_kJ_per_mol": {"ωB97M-V": 56.0, "PBE0-D3(BJ)": 64.9, "r²SCAN-D4": 54.3, "LC-ωPBE-D3(BJ)": 63.4, "CCSD(T)": 71.0, "ωB97M-V in C-PCM": 46.9}, "energy_without_thermal_terms_by_ωB97M-V_kJ_per_mol": 9.2, "centre": "Ge2", "centre's_charge": 0.65, "centre's_neighbours": [{"atoms": "Ge2–H3", "group": "H₂, which leaves", "length_ang": 3.727, "bond_order": 0, "charge": 0.01}, {"atoms": "Ge2–Si1", "group": "SiH₃", "length_ang": 2.382, "bond_order": 0.97, "charge": 0.41}, {"atoms": "Ge2–F4", "group": "F", "length_ang": 2.324, "bond_order": 0.19, "charge": -0.73, "hydrogen_bonds_accepted": 1}, {"atoms": "Ge2–O7", "group": "OH", "length_ang": 1.92, "bond_order": 0.58, "charge": -0.89, "hydrogen_bonds_accepted": 1}, {"atoms": "Ge2–H12", "group": "H", "length_ang": 1.533, "bond_order": 0.94, "charge": -0.1}, {"atoms": "Ge2–H13", "group": "H", "length_ang": 1.538, "bond_order": 0.94, "charge": -0.1}], "imaginary_modes_counted_as_real_per_cm": ["54i"]}], "barrier": {"at_25_C_kJ_per_mol": {"ωB97M-V": 156.2, "PBE0-D3(BJ)": 148.7, "r²SCAN-D4": 139.9, "LC-ωPBE-D3(BJ)": 164.8, "CCSD(T)": 170.0, "ωB97M-V in C-PCM": 152.8}, "range_over_the_methods_kJ_per_mol": 30.1, "that_range_as_percent_of_ωB97M-V's_barrier": 19, "by_ωB97M-V_it_runs": "from the separate reactants to saddle 1", "its_parts_by_ωB97M-V_kJ_per_mol": {"energy_in_a_vacuum": 36.4, "the_continuum": 68.2, "zero_point_energy": -0.8, "thermal_enthalpy": -1.6, "minus_T_times_entropy": 54.1}, "the_same_rise_by_the_structures'_B3LYP-D4_kJ_per_mol": 156.6}, "rates": [{"celsius": 25, "barrier_by_ωB97M-V_kJ_per_mol": 156.2, "log10_of_the_rate_per_second_with_1_mol_per_L_of_etchant_with_its_parts_together": {"ωB97M-V": -14.6, "PBE0-D3(BJ)": -13.3, "r²SCAN-D4": -11.7, "LC-ωPBE-D3(BJ)": -16.1, "CCSD(T)": -17.0, "ωB97M-V in C-PCM": -14.0}}, {"celsius": 80, "barrier_by_ωB97M-V_kJ_per_mol": 165.9, "log10_of_the_rate_per_second_with_1_mol_per_L_of_etchant_with_its_parts_together": {"ωB97M-V": -11.7, "PBE0-D3(BJ)": -10.6, "r²SCAN-D4": -9.3, "LC-ωPBE-D3(BJ)": -12.9, "CCSD(T)": -13.7, "ωB97M-V in C-PCM": -11.2}}], "net_reaction": {"about": "That bond's reaction with the neutral reagent, between separate molecules in the continuum with no explicit water, each at 1 mol/L but for water, which is pure. Against eight measured equilibria, ωB97M-V's net reactions are 28 kJ/mol (109%) too favourable for the four in which HF replaces a borate's OH, and 6 (47%) off on average for the rest. Against the NBS tables (Wagman et al., J. Phys. Chem. Ref. Data 11, Suppl. 2, 1982), ωB97M-V in SMD hydrates a lone HF 14 kJ/mol (43%) too weakly, and a water 4 kJ/mol (16%) too strongly, which by itself makes the side with HF too high.", "smiles": "F + [SiH3][GeH3] >> [F][GeH2][SiH3] + [H][H]", "free_energy_at_25_C_kJ_per_mol": {"ωB97M-V": -25.3, "PBE0-D3(BJ)": -16.9, "r²SCAN-D4": -29.1, "LC-ωPBE-D3(BJ)": -20.6, "CCSD(T)": -17.2, "ωB97M-V in C-PCM": -25.4}, "energy_without_thermal_terms_by_ωB97M-V_kJ_per_mol": -21.6}, "starts_in_the_search": 11214, "series": ["Ge–H, with H or SiH₃ on the centre, in which what changes is the number of SiH₃ groups on the centre", "Ge(SiH₃)–H, with H or OH on the centre, in which what changes is the number of OH groups on the centre", "Ge(SiH₃)–H, with H or F on the centre, in which what changes is the number of F groups on the centre", "GeH₂(SiH₃)–H with each etchant"], "structures_ang": {"the separate cluster": ["Si -0.064 -1.006 -0.659", "Ge 0.063 0.990 0.649", "H -1.444 -1.201 -1.174", "H 0.865 -0.924 -1.816", "H 0.305 -2.189 0.162", "H -0.323 2.220 -0.197", "H 1.495 1.201 1.182", "H -0.896 0.911 1.854"], "the reactants' complex": ["Si -0.683 -1.224 2.325", "Ge -0.654 1.147 2.033", "H -1.835 1.607 1.155", "F 1.845 -0.527 -1.743", "N 0.399 1.646 -1.728", "O 2.736 -0.654 0.711", "O -2.035 0.155 -1.559", "O -0.316 -1.951 -1.918", "H -1.968 -1.634 2.952", "H 0.429 -1.648 3.214", "H -0.550 -1.924 1.024", "H -0.770 1.854 3.400", "H 0.654 1.617 1.363", "H 1.064 0.810 -1.754", "H -0.573 1.269 -1.672", "H 0.505 2.221 -2.568", "H 0.590 2.219 -0.899", "H 2.393 -0.602 -0.221", "H 2.347 0.114 1.155", "H -2.309 0.190 -0.629", "H -1.491 -0.670 -1.638", "H 0.550 -1.456 -1.838", "H -0.330 -2.559 -1.164"], "saddle 1": ["Si 0.369 -0.073 1.417", "Ge -0.993 -0.931 -0.343", "H -2.194 -1.431 1.144", "F 0.203 -0.512 -1.845", "N -3.780 0.116 2.033", "O 1.054 2.121 -1.975", "O 3.706 1.392 -1.289", "O 2.794 -1.196 -1.544", "H 0.695 -1.184 2.346", "H -0.409 0.957 2.150", "H 1.626 0.528 0.909", "H -2.147 -0.095 -0.910", "H -1.015 -2.432 -0.663", "H -4.710 -0.042 1.638", "H -2.826 -0.799 1.477", "H -3.837 -0.006 3.048", "H -3.508 1.084 1.841", "H 0.679 1.217 -1.962", "H 1.992 1.979 -1.720", "H 1.841 -1.014 -1.710", "H 3.888 1.538 -0.348", "H 3.109 -1.651 -2.340", "H 3.464 0.436 -1.354"], "the products' complex": ["Si -0.354 1.436 1.015", "Ge -0.884 0.452 -1.089", "H -0.145 4.098 -1.319", "F -2.532 -0.415 0.302", "N -1.231 -2.371 1.373", "O 2.620 -0.150 -0.884", "O 0.581 1.012 -2.197", "O 1.551 -2.022 0.828", "H -1.468 2.310 1.466", "H -0.129 0.391 2.046", "H 0.877 2.270 0.935", "H -0.630 -1.040 -1.333", "H -2.070 1.040 -1.873", "H -1.341 -2.373 2.392", "H -1.551 -3.274 1.009", "H -0.221 -2.244 1.139", "H -1.813 -1.573 0.941", "H 3.075 0.534 -0.369", "H 1.920 0.339 -1.402", "H -0.807 3.794 -1.540", "H 0.644 1.979 -2.229", "H 1.907 -1.344 0.200", "H 2.002 -2.846 0.590"]}, "run_times": ["search by a learned potential (OrbMol-v2) plus a model of solvation, 2 runs (15 to 23 atoms): 397 to 1,004 s each on 16 vCPUs (AMD EPYC).", "convergence of saddles, with the descents to their ends, by B3LYP-D4 in C-PCM water, in PySCF (23 atoms): 629 s on 8 vCPUs (Intel Xeon).", "relaxation of the lowest candidates by B3LYP-D4 in C-PCM water, in PySCF, 2 runs (23 atoms): 349 to 375 s each on 8 vCPUs (AMD EPYC).", "vibrations by B3LYP-D4 in C-PCM water, in PySCF, 3 runs (23 atoms): 377 to 420 s each on 16 vCPUs (AMD EPYC).", "search by a learned potential (OrbMol-v2) plus a model of solvation, 4 runs (2 to 8 atoms): 11 to 25 s each on 4 vCPUs (AMD EPYC).", "relaxation of the lowest candidates by B3LYP-D4 in C-PCM water, in PySCF, 5 runs (2 to 15 atoms): 12 to 152 s each on 4 vCPUs (AMD EPYC).", "vibrations by B3LYP-D4 in C-PCM water, in PySCF, 5 runs (2 to 15 atoms): 4 to 250 s each on 4 vCPUs (AMD EPYC, Intel Xeon).", "def2-TZVPD single points in PySCF, in four functionals in SMD water, and in ωB97M-V also in C-PCM and a vacuum, 8 runs (2 to 23 atoms): 5 to 473 s each on 4 vCPUs (AMD EPYC, Intel Xeon)."]}